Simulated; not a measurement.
{"formula": "YAu2GaAl", "space_group": "P4/nmm", "property": "surface energy and work function", "of": {"face": "(0 0 1)", "termination": "half a plane of Au, with Ga at 1.46 Å beneath it as cut"}, "method": {"name": "r²SCAN on a slab", "program": "dft", "known_error": "In our r²SCAN tests, work functions were 0.2 eV too low on average and up to 0.7 (37 faces of 16 crystals), and five elements' mean surface energies within 21% of measurement; compounds' are untested."}, "notes": ["The surface stress is rough: in our test on one face of a metal, it went from 0.8 to 1.9 N/m with the mesh and the thickness.", "The cut leaves half of one plane on each side, and a face that ends in a whole plane can have very different values.", "The cut breaks 21.9 Au–Ga (2.59 Å), 21.9 Y–Au (3.37 Å) and 10.9 Au–Au (3.03 Å) bonds per nm², for the two new faces together.", "The slab is bare and stoichiometric. A learned potential (PET-OMat) chose its cut and starting positions, from which r²SCAN relaxed it. A reconstruction may have been missed, and no other thickness was tried.", "The values leave out spin–orbit coupling."], "values": {"surface_energy_J_per_m2": 1.13, "work_function_eV": 4.4, "tensile_surface_stress_averaged_over_directions_N_per_m": 1.2, "outer_atoms_move_out_from_slab_middle_A": {"Au": -0.59}}, "structure": {"origin_choice": 2, "cell": {"a": 4.278, "c": 10.66}, "sites": [["Y", "2c", 0.25, 0.25, 0.2442], ["Au", "2a", 0.75, 0.25, 0], ["Au", "2c", 0.25, 0.25, 0.6318], ["Ga", "2c", 0.25, 0.25, 0.8634], ["Al", "2b", 0.75, 0.25, 0.5]], "relaxed_in": "r²SCAN", "starting_structure": "a calculated one from the Open Quantum Materials Database", "slab": {"atoms": 20, "thickness_A": 10.7, "surface_cell": {"a": 6.05, "b": 6.05, "gamma": 90.0}}}, "ground_state": {"method": "r²SCAN", "program": "dft", "energy_above_hull_meV_per_atom": 0, "magnetic_order": "none"}, "run_times": {"this_property": ["The learned potential PET-OMat, first guess at the structure, which DFT may not use (10 atoms): 8 s on 4 vCPUs (Intel Xeon).", "The learned potential PET-OMat, screening and relaxations of candidate slabs, 3 runs (at most 112 atoms): from 34 s (1 face) to 4.2 min (13 faces) on 16 vCPUs (Intel Xeon), summing to 5.8 min.", "r²SCAN relaxation in a fixed cell, 3 runs (cell with vacuum): from 34 s (20 atoms, 36 k-points, 5 steps) to 51 s (30 atoms, 36 k-points, 9 steps) on 16 vCPUs, summing to 2.3 min.", "r²SCAN single point, 6 runs: from 12 s (20 atoms, 567 k-points) to 45 s (40 atoms, 45 k-points, cell with vacuum) on 16 vCPUs (AMD EPYC), summing to 3.0 min.", "Together these used 3.0 vCPU-hours.", "These runs were for 3 cuts of its faces together."]}}